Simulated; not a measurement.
{"series": "H on the dangling bonds in a stack of Al₂O₃ on Si(001)", "what_changes": "the site", "about": "These values are gathered from the members' own records, and the series may have further members that aren't given here. A pair of members is compared in the methods that have both. The methods disagree on it if two put it in opposite orders, each by more than any stated margin, and it's otherwise too close to tell if one is within that margin. Signs are counted likewise. A percentage is null where the mean size is within the margin. Agreement between methods doesn't show that they're right.", "quantities": [{"quantity": "the binding energy against the free atoms or radicals, in eV, with the Fermi level at mid-gap in Si", "methods_and_checks": ["Plane-wave PAW DFT, with waves that fade out about a cutoff of 510 eV and end at 561, the one k-point (¼, ¼, ¼) and 0.01 eV of Gaussian smearing. The meta-GGA r²SCAN and the screened hybrid HSE06 each relaxed all the atoms, at a fixed lattice. The learned potential PET-MAD proposed the forms. Each defect is in its lowest held charge, and a group such as OH is whole unless a note says otherwise. A layer's band edges are calculated apart, in the same functional on a k-mesh, and lined up by the potential at its inner atoms. They are the bulk material's, and lack a thin layer's confinement, though a monolayer's are those of the lone sheet. A crystal's have r²SCAN's shift from spin–orbit coupling, which nothing else has, and a glass's lie in the tails of its bands. Against 10 measured activation energies of H₂'s reaction with dangling bonds and of the H's loss, with zero-point terms, HSE06 was 0.35 eV off on average (16% of their size). That missed our marks, but beat predicting no change between like cases. The others' mean misses were: HISS 0.36 eV (17%), r²SCAN 0.39 eV (18%). At the Si and Ge of a channel, its barriers counted from H₂ in the gas were on average 0.33 eV too low (21%), and its energies to free an H atom 0.48 eV too high (18%). Some of the measured barriers count from H₂ dissolved in the oxide, which could move that first error by 0.1 eV (6%) either way. Those are all in Si, SiGe, SiC or SiO₂, and no other material's, passivant's or step's energy was checked. r²SCAN's anharmonic X–H stretches were on average 2.6% from 12 measured ones, some of them on free surfaces. That failed our check, as it did no better between like cases than predicting no change. Against 10 measured levels of dangling bonds at Si and SiC under SiO₂, HSE06 was 0.58 eV off on average (28% of the gap). That failed our check, as it did no better between like cases than predicting no change. On Si its +1/0 levels were on average 0.31 eV too low (28%), and its 0/−1 levels 0.13 eV too high (12%). On SiC those of a C adatom over a second-layer C, which may not be the measured centre, were 2.01 eV too high (62%). Against 46 measured levels of main-group defects in bulk crystals, placed in the middle of such stacks' channels, HSE06 gave a value for 43, and was 0.13 eV off on average (7% of the gap). That missed our marks, but beat predicting no change between like cases. Against 24 measured levels of transition metals placed likewise, HSE06 was 0.18 eV off on average (13% of the gap). That passed our check. Against 9 measured levels in insulators, which are less surely assigned, HSE06 gave a value for 7, and was 0.54 eV off on average (8% of the insulator's calculated gap), mostly too low. That missed our marks, but beat predicting no change between like cases. Against 36 measured valence offsets at insulators, HSE06 was 0.73 eV off on average (36% of their size), mostly too low. That missed our marks, but beat predicting no change between like cases. HSE06's isotropic hyperfine couplings were a median of 22% from 9 measured ones. That missed our marks, but beat predicting no change between like cases. For Al₂O₃ on Si(001), the HSE06 barrier for holes from Si into amorphous Al₂O₃, as a mean over its interfaces, is 0.44 eV (14%) under the median of 4 laboratories' measurements, which span 0.8 eV. For Al₂O₃ on Si(001), the HSE06 barrier for electrons from the valence edge of Si into amorphous Al₂O₃, as a mean over its interfaces, is 0.74 eV (22%) under the median of 2 laboratories' measurements. On Al₂O₃ on Si(001): The disorder of so small a cell leaves a built-in field of about 0.7 V/nm in the film, in HSE06, which shifts its levels with depth."], "members": [{"member": "a dangling bond on Si, backed by three Si, at H108, 0.9 Å into the Si from interface 1, the upper (001) face of Si under Al₂O₃", "HSE06": 3.15, "HISS": 3.24, "r²SCAN": 3.16}, {"member": "a dangling bond on Si, backed by three Si, at H126, 0.6 Å into the Si from interface 2, the lower (001) face of Si under Al₂O₃", "HSE06": 3.47, "HISS": 3.53, "r²SCAN": 3.49}, {"member": "a dangling bond on Si, backed by two Si and one O, at H114, 0.6 Å into the Si from interface 1, the upper (001) face of Si under Al₂O₃", "note": "At mid-gap HSE06 has the charge +1 when bare, and 0 with the passivant.", "HSE06": 3.41, "HISS": 3.52, "r²SCAN": 3.43}, {"member": "a dangling bond on Si, backed by two Si and one O, at H120, 0.6 Å into the Si from interface 2, the lower (001) face of Si under Al₂O₃", "note": "At mid-gap HSE06 has the charge −1 when bare, and 0 with the passivant. Bare: In charge 0 the atoms ended in different forms in HSE06 and r²SCAN, so part of their difference is one of structure.", "HSE06": 3.43, "HISS": 3.57, "r²SCAN": 3.38}], "agreement": {"margin": 0.05, "all methods": {"on_each_member's_sign": {"agree": 4, "disagree": 0}, "on_each_pair's_order": {"agree": 3, "disagree": 0, "too_close_to_tell": 3}}, "HISS against HSE06": {"on_each_member's_sign": {"agree": 4, "disagree": 0}, "on_each_pair's_order": {"agree": 3, "disagree": 0, "too_close_to_tell": 3}, "mean_difference": 0.1, "mean_absolute_difference_as_percent_of_the_mean_size": 3.0, "mean_absolute_difference_in_changes_between_members_as_percent_of_their_mean_size": 26.5}, "r²SCAN against HSE06": {"on_each_member's_sign": {"agree": 4, "disagree": 0}, "on_each_pair's_order": {"agree": 4, "disagree": 0, "too_close_to_tell": 2}, "mean_difference": 0.0, "mean_absolute_difference_as_percent_of_the_mean_size": 0.7, "mean_absolute_difference_in_changes_between_members_as_percent_of_their_mean_size": 22.4}}}, {"quantity": "the energy that passivation takes up, in eV, with atoms exchanged with their elements and the Fermi level at mid-gap in Si", "methods_and_checks": ["Plane-wave PAW DFT, with waves that fade out about a cutoff of 510 eV and end at 561, the one k-point (¼, ¼, ¼) and 0.01 eV of Gaussian smearing. The meta-GGA r²SCAN and the screened hybrid HSE06 each relaxed all the atoms, at a fixed lattice. The learned potential PET-MAD proposed the forms. Each defect is in its lowest held charge, and a group such as OH is whole unless a note says otherwise. A layer's band edges are calculated apart, in the same functional on a k-mesh, and lined up by the potential at its inner atoms. They are the bulk material's, and lack a thin layer's confinement, though a monolayer's are those of the lone sheet. A crystal's have r²SCAN's shift from spin–orbit coupling, which nothing else has, and a glass's lie in the tails of its bands. Against 10 measured activation energies of H₂'s reaction with dangling bonds and of the H's loss, with zero-point terms, HSE06 was 0.35 eV off on average (16% of their size). That missed our marks, but beat predicting no change between like cases. The others' mean misses were: HISS 0.36 eV (17%), r²SCAN 0.39 eV (18%). At the Si and Ge of a channel, its barriers counted from H₂ in the gas were on average 0.33 eV too low (21%), and its energies to free an H atom 0.48 eV too high (18%). Some of the measured barriers count from H₂ dissolved in the oxide, which could move that first error by 0.1 eV (6%) either way. Those are all in Si, SiGe, SiC or SiO₂, and no other material's, passivant's or step's energy was checked. r²SCAN's anharmonic X–H stretches were on average 2.6% from 12 measured ones, some of them on free surfaces. That failed our check, as it did no better between like cases than predicting no change. Against 10 measured levels of dangling bonds at Si and SiC under SiO₂, HSE06 was 0.58 eV off on average (28% of the gap). That failed our check, as it did no better between like cases than predicting no change. On Si its +1/0 levels were on average 0.31 eV too low (28%), and its 0/−1 levels 0.13 eV too high (12%). On SiC those of a C adatom over a second-layer C, which may not be the measured centre, were 2.01 eV too high (62%). Against 46 measured levels of main-group defects in bulk crystals, placed in the middle of such stacks' channels, HSE06 gave a value for 43, and was 0.13 eV off on average (7% of the gap). That missed our marks, but beat predicting no change between like cases. Against 24 measured levels of transition metals placed likewise, HSE06 was 0.18 eV off on average (13% of the gap). That passed our check. Against 9 measured levels in insulators, which are less surely assigned, HSE06 gave a value for 7, and was 0.54 eV off on average (8% of the insulator's calculated gap), mostly too low. That missed our marks, but beat predicting no change between like cases. Against 36 measured valence offsets at insulators, HSE06 was 0.73 eV off on average (36% of their size), mostly too low. That missed our marks, but beat predicting no change between like cases. HSE06's isotropic hyperfine couplings were a median of 22% from 9 measured ones. That missed our marks, but beat predicting no change between like cases. For Al₂O₃ on Si(001), the HSE06 barrier for holes from Si into amorphous Al₂O₃, as a mean over its interfaces, is 0.44 eV (14%) under the median of 4 laboratories' measurements, which span 0.8 eV. For Al₂O₃ on Si(001), the HSE06 barrier for electrons from the valence edge of Si into amorphous Al₂O₃, as a mean over its interfaces, is 0.74 eV (22%) under the median of 2 laboratories' measurements. On Al₂O₃ on Si(001): The disorder of so small a cell leaves a built-in field of about 0.7 V/nm in the film, in HSE06, which shifts its levels with depth."], "members": [{"member": "a dangling bond on Si, backed by three Si, at H108, 0.9 Å into the Si from interface 1, the upper (001) face of Si under Al₂O₃", "HSE06": -0.89, "HISS": -0.98, "r²SCAN": -0.82}, {"member": "a dangling bond on Si, backed by three Si, at H126, 0.6 Å into the Si from interface 2, the lower (001) face of Si under Al₂O₃", "HSE06": -1.21, "HISS": -1.27, "r²SCAN": -1.16}, {"member": "a dangling bond on Si, backed by two Si and one O, at H114, 0.6 Å into the Si from interface 1, the upper (001) face of Si under Al₂O₃", "note": "At mid-gap HSE06 has the charge +1 when bare, and 0 with the passivant.", "HSE06": -1.15, "HISS": -1.26, "r²SCAN": -1.1}, {"member": "a dangling bond on Si, backed by two Si and one O, at H120, 0.6 Å into the Si from interface 2, the lower (001) face of Si under Al₂O₃", "note": "At mid-gap HSE06 has the charge −1 when bare, and 0 with the passivant. Bare: In charge 0 the atoms ended in different forms in HSE06 and r²SCAN, so part of their difference is one of structure.", "HSE06": -1.17, "HISS": -1.31, "r²SCAN": -1.04}], "agreement": {"margin": 0.05, "all methods": {"on_each_member's_sign": {"agree": 4, "disagree": 0}, "on_each_pair's_order": {"agree": 3, "disagree": 0, "too_close_to_tell": 3}}, "HISS against HSE06": {"on_each_member's_sign": {"agree": 4, "disagree": 0}, "on_each_pair's_order": {"agree": 3, "disagree": 0, "too_close_to_tell": 3}, "mean_difference": -0.1, "mean_absolute_difference_as_percent_of_the_mean_size": 9.0, "mean_absolute_difference_in_changes_between_members_as_percent_of_their_mean_size": 26.5}, "r²SCAN against HSE06": {"on_each_member's_sign": {"agree": 4, "disagree": 0}, "on_each_pair's_order": {"agree": 4, "disagree": 0, "too_close_to_tell": 2}, "mean_difference": 0.075, "mean_absolute_difference_as_percent_of_the_mean_size": 6.8, "mean_absolute_difference_in_changes_between_members_as_percent_of_their_mean_size": 26.5}}}]}